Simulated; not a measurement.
{"formula": "BaFe2P2", "space_group": "I4/mmm", "property": "vacancy", "of": {"defect": "Ba vacancy", "charge": 0}, "method": {"name": "r²SCAN supercell, relaxed in a fixed cell", "program": "dft", "known_error": "In 25 pure metals the vacancy's energy was 0.3 eV from the measured one on average and up to 1.1 eV off; no alloy or metallic compound was checked, and of magnetic compounds only two oxides, whose O vacancies were 0.3 and 0.9 eV too high."}, "notes": ["It is in an antiferromagnetic supercell of 60 atoms that repeats every 10.8 Å.", "In the compound the chemical potential of Ba is at most its element's, and wherever it is lower, the vacancy costs less by as much.", "The remaining notes are on the crystal's structure and ground state.", "In square sheets of Fe in tetrahedra, r²SCAN gives moments that are too large, and often a gap. Real crystals with such sheets are mostly metals, with smaller moments or, as in FeSe and LiFeAs, no magnetic order.", "r²SCAN can give a metal moments that are too large, or that the real one lacks, and can choose the wrong order."], "caution": "The crystal's structure or ground state is in some doubt; see the notes after the results.", "values": {"formation_energy_with_its_atom_put_in_its_element_eV": 3.2, "the_same_with_no_atom_moved_eV": 3.56, "element_as": "bcc Ba (space group Im-3m)", "change_of_net_moment_muB": 0.0}, "structure": {"cell": {"a": 3.899, "c": 12.69}, "sites": [["Ba", "2a", 0, 0, 0], ["Fe", "4d", 0, 0.5, 0.25], ["P", "4e", 0, 0, 0.3472]], "relaxed_in": "r²SCAN", "starting_structure": "a measured one from the Crystallography Open Database"}, "ground_state": {"method": "r²SCAN", "program": "dft", "energy_above_hull_meV_per_atom": 0, "magnetic_order": "antiferromagnetic"}, "notes_on_the_results": {"notes": ["Relaxing moves the nearest atoms: 8 P by 0.05 Å outwards; 8 Fe by 0.03 Å outwards; 4 Ba by 0.27 Å inwards.", "A learned potential (PET-OMat) gave DFT its first guess, and found no other low minimum by pushing the atoms around this vacancy.", "The remaining notes are on the crystal's structure and ground state.", "Its volume ends 5% larger than in the measured structure from which it began, which is beyond the usual error.", "In its magnetic order, a distortion strains the crystal by up to 1.8%, which is averaged out in the structure that is given."]}, "run_times": {"this_property": ["The learned potential PET-OMat, relaxations of a supercell with a vacancy (59 atoms, 1 defect position): 30 s on 16 vCPUs (AMD EPYC).", "r²SCAN relaxation in a fixed cell, 2 runs (16 k-points, spin-polarised, 4 steps): 47 s (59 atoms) and 49 s (60 atoms) on 16 vCPUs (AMD EPYC).", "r²SCAN single point, 3 runs (spin-polarised): from 35 s (59 atoms, 16 k-points) to 3.5 min (59 atoms, 144 k-points) on 16 vCPUs (AMD EPYC), summing to 5.3 min.", "r²SCAN single point (10 atoms, 96 k-points, spin-polarised): 11 s on 4 vCPUs (AMD EPYC).", "Together these used 2.0 vCPU-hours.", "Its runs, timed or not, include those on the perfect crystal, but not any shared ones behind its element's energy."]}}